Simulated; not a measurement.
{"formula": "CaAg2TiS4", "space_group": "I-42m", "property": "piezoelectric response", "method": {"name": "r²SCAN, from the Berry phases and stresses of strained cells, the Born charges and the vibrations at Γ, at 0 K", "program": "dft", "known_error": "In our tests of r²SCAN on three crystals like wurtzite, d₃₃ was 2 to 20% from the measured one, and a soft crystal's coefficients, or those whose electrons' and atoms' parts largely cancel, can be much further off."}, "notes": ["The coefficients are the independent ones of one domain, in Voigt's notation, with x along a and y in the plane of a and b. e is for a held strain, and d for a free crystal. Both change sign in the inverted crystal.", "The remaining notes are on the crystal's structure and ground state.", "r²SCAN puts Cu's and Ag's filled d levels too high, so such a compound's gap is typically 0.6 to 1.1 eV too narrow, and can close."], "caution": "Some of these results are doubtful; see the notes after them.", "structure": {"cell": {"a": 6.052, "c": 10.598}, "sites": [["Ag", "4d", 0, 0.5, 0.25], ["Ca", "2a", 0, 0, 0], ["Ti", "2b", 0, 0, 0.5], ["S", "8i", 0.218, 0.218, 0.3775]], "relaxed_in": "r²SCAN", "starting_structure": "a calculated one from the Alexandria database"}, "values": {"largest_longitudinal_e_C_per_m2": 0.43, "largest_longitudinal_d_pC_per_N": 28.0, "largest_shear_d_pC_per_N": null, "size_of_hydrostatic_d_pC_per_N": 0.0, "largest_longitudinal_g_mV_m_per_N": 239, "largest_thickness_coupling_k2_percent": 2.9, "largest_shear_thickness_coupling_k2_percent": 20.7, "largest_clamped_film_e31f_C_per_m2": 0.9, "largest_harvesting_figure_GPa": 7.8, "e_C_per_m2": {"e14": -0.16, "e36": -0.78}, "d_pC_per_N": null, "elastic_constants_GPa": {"C11": 75.4, "C12": 57.2, "C13": 48.5, "C33": 48.3, "C44": 12.3, "C66": 6.5}}, "ground_state": {"method": "r²SCAN", "program": "dft", "energy_above_hull_meV_per_atom": 69, "magnetic_order": "none"}, "notes_on_the_results": {"notes": ["Strain coefficients, for a free crystal, as calculated but too unsure to count: d₁₄ = −13.2 and d₃₆ = −119 pC/N.", "The longitudinal e is largest in size along (x, y, z) = (0.58, 0.58, 0.58), at −0.43 C/m². Of that, +0.74 comes from the electrons with the atoms held, and −1.17 from the atoms' shifts.", "A plate's most nearly longitudinal thickness vibration has a coupling k² of up to 2.9%, with the plate's normal along (x, y, z) = (0.56, 0.56, 0.62). Along it, the static permittivity with the cell held is 10.4, and the stiffness against stretching is 69 GPa. A shear thickness vibration's k² is up to 20.7%, with the normal along (x, y, z) = (0.77, 0.00, 0.63). Its motion is along (x, y, z) = (0.00, 1.00, 0.00), with an e of 0.46 C/m² in size and a stiffness at zero field of 8.9 GPa. The static permittivity along that normal is 10.4.", "In a film that its substrate holds in the plane, the transverse coefficient e₃₁,f, which is the charge on its faces for a stretch in the plane, is up to 0.90 C/m² in size, with the film's normal along (x, y, z) = (0.51, 0.51, 0.69). With that normal, e₃₁,f is +0.90 C/m² for a stretch along (x, y, z) = (0.71, −0.71, 0.00), against +0.22 for one across that. Of the +0.90, −0.99 comes from the electrons with the atoms held, and +1.89 from the atoms' shifts. The harvesting figure e₃₁,f²/ε is up to 7.8 GPa, with the normal along (x, y, z) = (0.53, 0.53, 0.66), where e₃₁,f is 0.89 C/m² in size and the film's relative permittivity is 11.6.", "The strain coefficients d are too unsure to count one by one, since together they would change by more than a quarter with C₁₁, C₂₂, … C₆₆ each 1 GPa stiffer and the vibrations stiffer by their likely error. Most of that change comes from the elastic constants. So stiffened, the largest shear coefficient would be 88.9 pC/N. The largest longitudinal d is less sensitive, and is 28.0 pC/N in size, with the field along (x, y, z) = (0.58, 0.58, 0.58). A plate's largest voltage coefficient g is less sensitive, and is 239 mV m/N in size, with the field along (x, y, z) = (0.62, 0.62, 0.47). The crystal isn't polar, so an equal pressure on all sides gives no polarisation.", "Those oversensitive figures came out as follows: the largest shear coefficient 119.2 pC/N."]}, "run_times": {"this_property": ["r²SCAN DFPT Γ-point phonons, permittivity and Born charges with their ground state (8 atoms, 75 k-points, further k-points of its own for the field's response): 30 s on 16 vCPUs (Intel Xeon).", "r²SCAN single point with Berry-phase polarisation, 5 runs (8 atoms, 6×6×6 k-mesh): 17 to 39 s each on 4 vCPUs (Intel Xeon), summing to 2.5 min.", "Together these used 18 vCPU-minutes."]}}